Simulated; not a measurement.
{"formula": "Rb3LiMg2Cl8", "space_group": "P-3m1", "property": "relaxed structure and formation energy", "method": {"name": "r²SCAN+rVV10", "program": "dft"}, "notes": ["A learned potential took the relaxation's first steps, and DFT finished it. No distortion of lower symmetry was looked for, except any that an order of spins or orbitals brings, so the crystal may be unstable against one.", "The hull is built from a list of measured and predicted phases of these elements, in the same method. Most of those were relaxed by a learned potential and then loosely by DFT, which in a few left the potential's cell as it was.", "A label such as Rb1 counts that element's sites, in the structure's order.", "The formation energy is relative to bcc Rb, bcc Li, hcp Mg and Cl₂ molecules.", "Our list of phases has no other structure of this formula, so none was compared.", "The gap of a halide in r²SCAN+rVV10 is typically 25 to 35% too narrow, by our tests."], "values": {"formation_energy_eV_per_atom": -2.223, "energy_above_hull_meV_per_atom": 60, "cohesive_energy_eV_per_atom": 3.53, "band_gap_eV": 5.69, "gap_is_direct": true, "least_direct_gap_eV": 5.69, "density_g_per_cm3": 2.52, "volume_Å3_per_atom": 27.98, "magnetic_order": "none", "dimensions_of_bonding": 3, "is_polar": false, "nearest_neighbours_Å": {"Mg–Cl": 2.28, "Li–Cl": 2.55, "Rb–Cl": 3.09}, "neighbours": {"Rb1": "12 Cl (6 at 3.53 and 6 at 4.09 Å) [distorted RbCl₁₂ icosahedron]", "Rb2": "10 Cl (1 at 3.09, 3 at 3.42 and 6 at 3.57 Å)", "Li": "6 Cl at 2.55 Å [LiCl₆ octahedron, angles 84 to 96°]", "Mg": "4 Cl (1 at 2.28 and 3 at 2.33 Å) [MgCl₄ tetrahedron, angles 102 to 116°]", "Cl1": "1 Mg at 2.28 Å and 4 Rb (1 at 3.09 and 3 at 4.09 Å)", "Cl2": "1 Mg at 2.33 Å, 1 Li at 2.55 Å and 4 Rb (1 at 3.42, 1 at 3.53 and 2 at 3.57 Å)"}, "shortest_distances_of_other_pairs_Å": {"Rb–Mg": 3.72}, "lowest_mixture_of_other_formulas": [{"formula": "Rb3Mg2Cl7", "space_group": "I4/mmm", "share_of_atoms": 0.857, "formation_energy_eV_per_atom": -2.31, "structure_is_from": "Alexandria"}, {"formula": "LiCl", "space_group": "Fm-3m", "share_of_atoms": 0.143, "formation_energy_eV_per_atom": -2.126, "structure_is_from": "the Materials Project"}], "energy_above_that_mixture_meV_per_atom": 60}, "structure": {"cell": {"a": 7.053, "c": 9.092}, "sites": [["Rb", "1a", 0, 0, 0], ["Rb", "2d", "1/3", "2/3", 0.3807], ["Li", "1b", 0, 0, 0.5], ["Mg", "2d", "1/3", "2/3", 0.7901], ["Cl", "2d", "1/3", "2/3", 0.0403], ["Cl", "6i", 0.1619, 0.8381, 0.6779]], "relaxed_in": "r²SCAN+rVV10", "before_relaxation": {"source": "a calculated one from the Alexandria database", "space_group": "P-3m1", "cell": {"a": 7.274, "c": 9.295}, "sites": [["Rb", "1a", 0, 0, 0], ["Rb", "2d", "1/3", "2/3", 0.3699], ["Li", "1b", 0, 0, 0.5], ["Mg", "2d", "1/3", "2/3", 0.7805], ["Cl", "2d", "1/3", "2/3", 0.0277], ["Cl", "6i", 0.1634, 0.8366, 0.6749]]}}, "notes_on_the_results": {"notes": ["Through its 6 Cl, Li shares corners with 6 Mg. Through its 4 Cl, Mg shares corners with 3 Li. That count leaves out Rb.", "No moments survive from a start with parallel spins.", "The band gap is direct, at Γ."], "on_the_method": {"known_error": "On compounds with a large volume per atom in our tests, it missed measured formation enthalpies by 0.06 eV per atom and volumes by 1.7% on average. Its competing phases and elements may have used any of our builds. Put on one zero, their energies agreed within 0.13 meV per atom in nine of ten, but about one magnetic run in fifty ended in another state."}}, "run_times": {"relaxation_and_ground_state": ["The learned potential PET-MAD, first guess at the structure, which DFT may not use (14 atoms): 15 s on 4 vCPUs (AMD EPYC).", "r²SCAN+rVV10 single point, 2 runs (14 atoms): 18 s (36 k-points, spin-polarised) and 26 s (108 k-points) on 4 vCPUs (Intel Xeon).", "r²SCAN+rVV10 relaxation (14 atoms, 36 k-points, 5 steps): 15 s on 16 vCPUs (Intel Xeon).", "r²SCAN+rVV10 single point with band energies (14 atoms, 36 k-points, bands at 24 k-points): 10 s on 16 vCPUs (Intel Xeon).", "r²SCAN+rVV10 single point with band energies (14 atoms, 36 k-points, bands at 4 k-points): 13 s on 4 vCPUs (Intel Xeon).", "Together these used 11 vCPU-minutes."]}}